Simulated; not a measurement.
{"formula": "CaNi3AlB", "space_group": "P6/mmm", "property": "electric field gradients and quadrupole couplings", "method": {"name": "r²SCAN", "program": "our DFT code", "known_error": "In our tests on 74 crystals, 83 quadrupole couplings of various elements lay typically 10% from the measured ones, and within 25% four times in five, though small ones can be far off."}, "notes": ["The gradients are for atoms at rest. Vzz is the tensor's principal value of largest size. A coupling is the size of eQVzz/h, for the isotope's tabulated quadrupole moment Q (Stone, IAEA, INDC(NDS)-0833, 2021). A site's number counts its element's sites in the structure's order.", "The gradient at Ni is less sure than the known error says. In our repeats of gradients over 0.3 × 10²¹ V/m² that passed our other checks, our DFT code's and VASP's sizes differed by over a quarter at 17 of 48 sites of Ni and 12 of 44 of Ir, against 4% of all others."], "caution": "Some of these results are doubtful; see the notes after them.", "values": {"sites": {"Ca1": {"Vzz_1e21_V_per_m2": 2.48, "asymmetry": 0.0, "isotope": "43Ca", "quadrupole_coupling_size_MHz": 2.45, "highest_NQR_line_MHz": 0.524}, "Ca2": {"Vzz_1e21_V_per_m2": 5.25, "asymmetry": 0.0, "isotope": "43Ca", "quadrupole_coupling_size_MHz": 5.18, "highest_NQR_line_MHz": 1.11}, "Ni": {"Vzz_1e21_V_per_m2": 1.19, "asymmetry": 0.88, "isotope": "61Ni", "quadrupole_coupling_size_MHz": 4.66, "highest_NQR_line_MHz": 2.61}, "Al": {"Vzz_1e21_V_per_m2": -2.56, "asymmetry": 0.0, "Vzz_axis": "along c", "isotope": "27Al", "quadrupole_coupling_size_MHz": 9.09, "highest_NQR_line_MHz": 2.73}, "B": {"Vzz_1e21_V_per_m2": -0.07, "asymmetry": 0.0, "isotope": "11B", "quadrupole_coupling_size_MHz": 0.069, "highest_NQR_line_MHz": 0.034}}}, "structure": {"cell": {"a": 5.209, "c": 6.61}, "sites": [["Ca", "1a", 0, 0, 0], ["Ca", "1b", 0, 0, 0.5], ["Ni", "6i", 0.5, 0, 0.3003], ["Al", "2c", "1/3", "2/3", 0], ["B", "2d", "1/3", "2/3", 0.5]], "relaxed_in": "r²SCAN", "starting_structure": "a calculated one, made by putting other elements into a structure from the Materials Project or the Crystallography Open Database and relaxing it with the learned potential PET-OMat"}, "ground_state": {"method": "r²SCAN", "program": "our DFT code", "energy_above_hull_meV_per_atom": 0, "magnetic_order": "none"}, "notes_on_the_results": {"notes": ["By Löwdin's projections, Al's p orbital along the axis of Vzz holds 0.95 electrons, and the two across it 0.82 each on average. These counts move charge from anions to cations, so they compare only between sites with like neighbours, and to about 0.03 electron. In our tests an imbalance of under 0.2 electron followed the gradient poorly.", "At Ca1, Ca2, Ni and B, a coarser mesh of k-points may change the gradient by up to a quarter, or by 0.04 × 10²¹ V/m² where it is small.", "Where the asymmetry is near 1, Vzz's sign and axis say little."]}, "run_times": {"this_property": ["Our DFT code, r²SCAN single point with electric field gradients (12 atoms, 1,440 k-points): 12 s on 16 vCPUs (AMD EPYC).", "Our DFT code, r²SCAN single point with electric field gradients (12 atoms, 800 k-points): 19 s on 4 vCPUs (AMD EPYC).", "Our DFT code, r²SCAN single point (12 atoms, 800 k-points): 25 s on 4 vCPUs (AMD EPYC).", "Together these used 6.1 vCPU-minutes."]}}